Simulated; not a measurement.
{"formula": "Na2AgPtO4", "space_group": "P2/m", "property": "refractive index and optical absorption", "method": {"name": "r²SCAN by independent particles, moved to HSE06's gap, without excitons, local fields, phonons or spin–orbit coupling", "program": "dft", "known_error": "We have no test on magnets, and in our tests on 54 other crystals with direct gaps over 1.2 eV, it missed the refractive index measured below the gap by 3% on average."}, "notes": ["The onsets share the error of HSE06's gap. We have no test on such magnets, and in our tests on 44 magnetic insulators of 3d metals HSE06 missed the measured gap by 0.7 eV on average.", "The remaining notes are on the crystal's structure and ground state.", "A non-collinear magnetic order, of which none was calculated, may be lower.", "r²SCAN can choose the wrong magnetic order, or give one to a crystal that really has none."], "caution": "Some of these results are doubtful; see the notes after them.", "structure": {"cell": {"a": 5.727, "b": 3.12, "c": 6.128, "beta": 117.35}, "sites": [["Na", "1a", 0, 0, 0], ["Na", "1h", 0.5, 0.5, 0.5], ["Ag", "1c", 0, 0, 0.5], ["Pt", "1e", 0.5, 0.5, 0], ["O", "2m", 0.459, 0, 0.1962], ["O", "2n", 0.1091, 0.5, 0.7748]], "relaxed_in": "r²SCAN", "starting_structure": "a calculated one from the Alexandria database"}, "values": {"refractive_index_at_long_wavelengths": 2.5, "electronic_permittivity": 6.34, "refractive_index_at_589_nm": 2.02, "refractive_index_at_589_nm_by_polarisation": {"at 18° from b": 2.05, "at 28° from c": 2.23, "at 8° from a": 1.8}, "birefringence_at_long_wavelengths": 0.668, "birefringence_at_589_nm": 0.433, "abbe_number": null, "onset_of_direct_absorption_at_1_per_μm_eV": 1.86, "onset_above_band_gap_eV": 0.17, "onset_of_direct_absorption_at_10_per_μm_eV": 1.98, "direct_absorption_at_589_nm_per_μm": 47, "efficiency_of_an_ideal_solar_cell_0.5_μm_thick_by_direct_absorption_percent": 22.9}, "ground_state": {"method": "r²SCAN", "program": "dft", "energy_above_hull_meV_per_atom": 30, "magnetic_order": "antiferromagnetic"}, "notes_on_the_results": {"notes": ["Every transition is moved up by 1.21 eV, which makes the least direct gap 1.86 eV, as in HSE06. The band gap in HSE06 is 1.70 eV, and without phonons nothing is absorbed between the two.", "The transition across r²SCAN's least direct gap is forbidden or nearly so: its Kane energy 2|p|²/m is under 0.01 eV. No transition at that point up to 3.0 eV higher has a mean Kane energy of 1 eV.", "The polarisations' onsets lie close together: their spread, from where one reaches 1 per μm to where all do, is 0.06 eV.", "Up to 9 eV, the mean ε₂, smoothed by 0.1 eV, has 5 peaks, of which the lowest in energy and the most prominent are 9.1 at 2.1 eV, 3.4 at 3.0 eV, 7.9 at 6.1 eV and 3.7 at 8.0 eV.", "Light of 589 nm lies above the direct gap, so the index there is the real part of a complex one, which we haven't tested and which can change fast with the wavelength. The mean index doesn't rise from 656 nm to 486, where it is 3.56 and 2.37, so it has no Abbe number.", "The mean indices, the absorption, its onsets and the efficiency are from n and k averaged over the three principal polarisations, whose permittivities are the eigenvalues of the complex tensor. The electronic permittivity is the mean of those eigenvalues in the static limit, and so needn't be the mean index squared. At 589 nm the three polarisations have indices of 1.66, 2.05 and 2.36, and coefficients 4πk/λ of 10, 84 and 46 per μm. The principal polarisations aren't all linear here, so their indices differ from those of linear ones, which give the birefringence. Where the polarisations differ much, a real film or powder can be far from their mean, depending on its grains' size and orientation. Strong transitions at lower photon energies push at least one polarisation's ε₁ near or below zero there. Local fields and those transitions' lifetimes would move and weaken that resonance, so the values at this wavelength are only rough.", "Sunlight (AM1.5G) offers 22.5 mA/cm² above the band gap of 1.70 eV, of which a film 500 nm thick on a mirror, with no reflection at its front, absorbs 17.9 by direct transitions. With only the radiative loss of a perfect absorber with that gap, a film's efficiency would be 22.9%. That is as uncertain as the absorption near the edge.", "The shift exceeds the gap that it corrects, so the strength of the absorption near the edge is uncertain. Where that absorption is strong, the index is uncertain too, even at long wavelengths. In a magnet one shift for all transitions is crude, and those within an ion's own shell, which colour many such crystals, are missing. Its magnetic order, with its orbitals, has less symmetry than the given structure, and so adds to any difference between polarisations. Domains, or warmth, would average that part out. If p, d or f levels of Pt form a band edge, spin–orbit coupling mixes them, which can brighten a weak or forbidden transition, though not one that parity forbids.", "The remaining notes are on the crystal's structure and ground state.", "In its magnetic order, a distortion shifts atoms by up to 0.05 Å, which is averaged out in the structure that is given.", "Without a U, the gap in r²SCAN of a compound with moments on an open d shell can be several times too narrow."]}, "run_times": {"this_property": ["HSE06 single point with band energies (32 atoms, 24 k-points, bands at 7 k-points, spin-polarised): 2.5 min on 16 vCPUs (Intel Xeon).", "r²SCAN single point with independent-particle optics (32 atoms, 256 k-points, 266 bands, k·p interpolation between the k-points, spin-polarised): 8.6 min on 16 vCPUs (Intel Xeon).", "r²SCAN single point with independent-particle optics (32 atoms, 256 k-points, 1 k-point for the optics, 60 empty bands, spin-polarised): 3.0 min on 16 vCPUs (Intel Xeon).", "Together these used 3.8 vCPU-hours."]}}